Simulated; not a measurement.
{"formula": "BiSb2As", "space_group": "R3m", "property": "Bader charges", "method": {"name": "r²SCAN+rVV10, with Bader's analysis of the density", "program": "our DFT code", "known_error": "In our tests on over 100 crystals, our DFT code's and VASP's mean charges of an element differed by 0.01 e in the median, and by about 0.3 e at most, in perchlorates, where our DFT code's match a calculation with all the electrons."}, "notes": ["Sites are numbered by element in the order of the structure's list, and are given only where an element's atoms differ by 0.05 e or more.", "A Bader charge is not an oxidation state: in a salt it's usually smaller, and in an alloy it also counts how the atoms share the space.", "Our own script averages the atoms' charges, and gives any maximum of the density on a bond between two like atoms of a non-metal or metalloid to those atoms.", "Electrons between the atoms, as in an electride, count as an atom's unless the density has a maximum there.", "The values leave out spin–orbit coupling."], "values": {"mean_charges_e": {"Bi": 0.11, "Sb": 0.11, "As": -0.33}, "charges_of_unlike_sites_e": {"Sb1": 0.23, "Sb2": -0.01}, "mean_basin_volumes_Å3": {"Bi": 35.0, "Sb": 31.5, "As": 25.3}}, "structure": {"cell": {"a": 4.134, "c": 24.979}, "sites": [["Bi", "3a", 0, 0, 0], ["Sb", "3a", 0, 0, 0.2111], ["Sb", "3a", 0, 0, 0.4015], ["As", "3a", 0, 0, 0.8227]], "relaxed_in": "r²SCAN+rVV10", "starting_structure": "a calculated one from the Alexandria database"}, "ground_state": {"method": "r²SCAN+rVV10", "program": "our DFT code", "energy_above_hull_meV_per_atom": 76, "magnetic_order": "none"}, "run_times": {"this_property": ["Our DFT code, r²SCAN+rVV10 single point with Bader charges (4 atoms, 2,048 k-points): 36 s on 4 vCPUs (AMD EPYC)."]}}